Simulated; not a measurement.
{"formula": "Hf3Sn", "space_group": "P6_3/mmc", "property": "orbital make-up of the electronic states", "method": {"name": "r²SCAN, with Löwdin's projections of the states", "program": "our DFT code", "known_error": "In our tests on 61 crystals, our DFT code and VASP agreed within 0.05 eV on a centre and 1 point on a share nine times in ten, but another choice of orbitals often changes a share by 10 to 60% of itself, and typically moves a centre by 0.1 eV, or by 0.3 for an early metal's d and 0.7 for a metal's p."}, "notes": ["Our DFT code projects the states on free atoms' orbitals, made orthogonal by Löwdin's method, and our own script averages over energy, so counts and shares are approximate.", "A shell's centre is the mean energy of the middle 80% of its filled states, over all its element's atoms, and its marks are the means around their 10% and 90% points. Its count includes its share of the bonds, so a formally empty shell has one too.", "Energies are from the Fermi level, and states are counted down to −17 eV. A shell may have gaps between its marks, so its centre is a mean and needn't be a level. Weight in a distant band can pull a mark far out, and the centre too.", "Densities of states are of both spins, and are converged to about 5%, except beside narrow peaks and in dips. Those at the Fermi level are averaged over about 0.1 eV, so beside a steep edge they take in its tail.", "The rest of the states lies in shells that aren't named, such as most elements' outer s, or in no orbital, as between the atoms. Most metals' empty p shells aren't projected on, so their neighbours' counts and shares take in part of that weight.", "These states are calculated without spin–orbit coupling, which would split Hf 5d and Sn 5p."], "structure": {"cell": {"a": 6.248, "c": 5.079}, "sites": [["Hf", "6h", 0.8334, 0.6668, 0.25], ["Sn", "2c", "1/3", "2/3", 0.25]], "relaxed_in": "r²SCAN", "starting_structure": "a calculated one from the Alexandria database"}, "values": {"filled_shells": {"Hf 5d": {"electrons_per_atom": 3.1, "centre_eV": -1.92, "lower_mark_eV": -4.9, "upper_mark_eV": -0.5}, "Sn 5s": {"electrons_per_atom": 1.2, "centre_eV": -8.53, "lower_mark_eV": -9.5, "upper_mark_eV": -5.7}, "Sn 5p": {"electrons_per_atom": 3.0, "centre_eV": -3.45, "lower_mark_eV": -5.4, "upper_mark_eV": -1.4}}, "states_at_the_fermi_level_per_eV_per_atom": 0.68, "mean_states_per_eV_per_atom_in_ranges_from_the_fermi_level": {"−1.5 to 0 eV": 0.87, "−0.3 to 0 eV": 0.48, "0 to 0.3 eV": 0.96, "0 to 1.5 eV": 0.88}, "shares_at_the_fermi_level_percent": {"Hf 5d": 87, "Sn 5p": 7, "the rest": 5}, "states_at_the_fermi_level_per_eV_per_atom_of_its_element": {"Hf 5d": 0.79, "Sn 5s": 0.008, "Sn 5p": 0.18}}, "ground_state": {"method": "r²SCAN", "program": "our DFT code", "energy_above_hull_meV_per_atom": 36, "magnetic_order": "none"}, "notes_on_the_results": {"notes": ["Within 1.5 eV of the Fermi level the density of states, per eV and atom and averaged over about 0.1 eV, is highest (1.58) at −0.80 eV. It stays above half of that from −1.33 to −0.58 eV. Within 1.5 eV of the Fermi level it is lowest (0.37) at −0.30 eV.", "The remaining notes are on the crystal's structure and ground state.", "Another structure of this formula, one from the Materials Project in space group I4/mmm, lies 22 meV per atom below the crystal."]}, "run_times": {"this_property": ["Our DFT code, r²SCAN single point with density of states (8 atoms, 7×7×7 k-mesh, 1,872-point k-mesh for the density of states): 1.7 min on 4 vCPUs (Intel Xeon)."]}}